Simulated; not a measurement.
{"film": "amorphous GeSe₂", "guest": "Nb", "method": "Plane-wave PAW DFT in our DFT code, at Γ, in fixed periodic cells with one added atom of the guest. Many starts were proposed by a learned potential, and r²SCAN found every structure here, with a cutoff of 330 eV, coarse grids and a held total spin. Energies are single points at those structures, with a free spin and the program's search for lower electronic states, in r²SCAN, r²SCAN+rVV10 and PBEsol at 570 eV, and in HSE06 and DD-PBE0 at 510 eV. (The cutoffs are smooth, and the program's warnings quote their upper ends, 10% higher.) Another method may prefer another site, spin or path than r²SCAN's. DD-PBE0 is PBE0 with 1/ε∞ of exact exchange, here 0.18. A full shell with a wide gap was tested for a magnetic state only in r²SCAN. There is no spin–orbit coupling, and no thermal or zero-point term. A cell's highest filled and lowest empty Kohn–Sham levels are given where they lie at the guest, shifted for its images, which can put them outside the gap.", "cells": "The film is modelled by 6 periodic cells, with no surface, which were chosen from 10 for a low energy and a wide gap. First a learned NEP potential quenched them from the melt at a median rate of about 0.5 K/ps under 0.3 GPa, and the learned PET-MAD-S 1.6 annealed those. r²SCAN, in an earlier build of our DFT code, then aged each by keeping whichever of over 100 local disturbances lowered it, and r²SCAN+rVV10 relaxed it to zero stress. This record uses 3 of them. ", "check_against_measurements": "We found no measured energy of solution or charge level to check these against. In As₂Se₃, cells with Cu, Ag or Au are stablest at −1 at mid-gap, while tracers of all three drift as about +1 in the real glass. In HSE06, +1 lies under 0.1 eV higher (4% of the gap or less). The guest's Bader charge is nearly the same at both, so the glass holds the two further electrons. Ten ions' bonds in silica, two silicate glasses and As₂Se₃ were a mean of 3.7% from those in X-ray absorption, and mostly too long, which missed our mark of 3%. The measured ions have compensating charges nearby, which these lack, and six are in a glass of another composition.", "known_errors": "Cells scatter by a median 0.14 eV, and in 10 trials another seed's first search moved the stablest energy by a mean of 0.15 eV (each about 6% of a typical one), and at worst by 0.65 eV. In cells four times as large, 9 energies at charge +1 moved by a mean of 0.02 eV (about 1%), 16 at +2 by 0.10 eV (2%), and 10 at higher charges by 0.25 eV (5%), and at worst by 0.53 eV. About a tenth of charged sites have a potential that is centred away from the guest, and can be further off. VASP's r²SCAN, at the same structures, differed from 21 energies of solution by a mean of 0.04 eV (1.5%). A search twice as hard found a site over 0.1 eV lower for 16 of 81 charges, and ended that much higher for 3. Real films have rarer and deeper sites, and other defects, than a few small cells do, and their density may differ.", "film_alone": {"atoms_in_a_cell": {"Ge": 34, "Se": 68}, "density_g_per_cm3": 4.15, "r²SCAN_permittivity_at_Γ_as_a_median_of_three_cells": {"static": 7.86, "optical": 5.7}, "flaws_summed_over_these_cells": {"Ge with 2 bonds": 5, "Ge with 3 bonds": 3, "Se with 3 bonds": 4, "Se with 1 bonds": 1}}, "definitions": "An energy of solution is that of moving one atom from its own crystal (bcc Nb, relaxed in each semilocal method on a dense mesh), or from the vacuum, to the lowest site found in a cell. Any electrons go to or from the middle of that method's gap. A real contact sets another Fermi level, and each eV higher adds the charge × 1 eV, so a negative energy needn't mean that the metal dissolves. A charge is the whole cell's, and needn't be the guest's oxidation state. Its images are corrected by Kumagai and Oba's scheme. Charges from 0 to +5 were tried. A learned potential relaxed over 100 starts in a cell, in its voids and its bonds, and at each charge r²SCAN relaxed the lowest few and some others. The guest replaces no atom, so a slow reaction with the film could end lower. A charge has values only if r²SCAN leaves no loose electron, hole or spin in the film in at least half of the cells, though the film's own bonds may take up or give a pair of electrons. A level under 0 or over the gap lies in a band. Two of the film's atoms count as bonded up to 0.33 Å over their covalent radii's sum, unless both are Si, Ge, B or P and they share two or more N, O or C neighbours. A bond is listed as broken or made only if their distance also changes by over 0.5 Å, and a metal's contacts with metals, Si or Ge aren't listed.", "stablest_charge_at_mid-gap": {"r²SCAN": "0", "r²SCAN+rVV10": "0", "PBEsol": "0", "HSE06": "0", "DD-PBE0": "0"}, "its_mean_energy_of_solution_eV": {"from_its_crystal": {"r²SCAN": -1.35, "r²SCAN+rVV10": -1.4, "PBEsol": -1.36}, "from_the_free_atom": {"r²SCAN": -7.77, "r²SCAN+rVV10": -8.16, "PBEsol": -9.07, "HSE06": -7.42, "DD-PBE0": -7.61}}, "references'_moments_μB": {"the_free_atom": 5.0}, "methods_agree_on": {"the_stablest_charge": true, "the_sign_from_its_crystal": true, "the_sign_from_the_free_atom": true}, "by_charge": {"0": {"mean_from_its_crystal_eV": {"r²SCAN": -1.35, "r²SCAN+rVV10": -1.4, "PBEsol": -1.36}, "mean_from_the_free_atom_eV": {"r²SCAN": -7.77, "r²SCAN+rVV10": -8.16, "PBEsol": -9.07, "HSE06": -7.42, "DD-PBE0": -7.61}, "r²SCAN_lowest_sites": {"cell 1": {"from_its_crystal_eV": -1.45, "film's_bonds_changed": {"broken": {"Ge–Se": 3}, "made": {"Ge–Se": 1}}, "neighbours_Å": "Se 2.52, Se 2.64, Se 2.67, Se 2.74, Se 2.76, Ge 2.78, Se 2.79", "guest's_Bader_charge_e": 1.58, "cell's_moment_μB": 1.0, "guest's_Hirshfeld_moment_μB": 0.68, "highest_filled_level": {"share_on_the_guest": 0.32}, "lowest_empty_level": {"share_on_the_guest": 0.27}, "atoms_within_3.6_Å_of_the_guest_xyz": "Se 1.76 -0.66 -1.68; Se -2.11 -0.03 1.59; Se 0.47 2.42 -1.03; Se 0.43 1.42 2.30; Se -1.79 -0.16 -2.09; Ge 1.47 -1.97 1.30; Se -0.43 -2.75 -0.21; Ge -2.35 -2.31 1.19; Ge -0.15 3.42 1.03"}, "cell 2": {"from_its_crystal_eV": -1.14, "film's_bonds_changed": {"broken": {"Ge–Se": 4}, "made": {"Ge–Se": 2}}, "neighbours_Å": "Se 2.54, Se 2.55, Se 2.60, Se 2.66, Se 2.71, Se 2.77", "guest's_Bader_charge_e": 1.61, "cell's_moment_μB": 1.0, "guest's_Hirshfeld_moment_μB": 0.75, "highest_filled_level": {"share_on_the_guest": 0.48}, "lowest_empty_level": {"share_on_the_guest": 0.27}, "atoms_within_3.6_Å_of_the_guest_xyz": "Se -1.09 1.85 -1.37; Se -0.74 -1.44 1.97; Se 2.26 1.19 -0.49; Se 1.56 -1.99 -0.82; Se -1.91 -1.38 -1.34; Se -0.03 2.16 1.72; Ge -1.75 -2.91 0.48"}, "cell 3": {"from_its_crystal_eV": -1.45, "film's_bonds_changed": {"broken": {"Ge–Se": 1, "Se–Se": 1}}, "neighbours_Å": "Se 2.37, Se 2.57, Se 2.58, Se 2.63, Se 2.70, Se 3.38", "guest's_Bader_charge_e": 1.62, "cell's_moment_μB": 1.0, "guest's_Hirshfeld_moment_μB": 0.79, "highest_filled_level": {"share_on_the_guest": 0.52}, "atoms_within_3.6_Å_of_the_guest_xyz": "Se 1.02 1.75 -1.22; Se -2.32 -0.41 -1.02; Se -1.29 0.88 2.05; Se 1.83 0.00 1.90; Se 0.97 -1.86 -1.69; Se -0.73 -2.90 1.58; Ge -1.35 -1.99 -2.43; Ge 3.12 1.47 0.24"}}}, "+1": {"mean_from_its_crystal_eV": {"r²SCAN": -1.12, "r²SCAN+rVV10": -1.16, "PBEsol": -1.23}, "mean_from_the_free_atom_eV": {"r²SCAN": -7.54, "r²SCAN+rVV10": -7.92, "PBEsol": -8.93, "HSE06": -7.15, "DD-PBE0": -7.4}, "r²SCAN_lowest_sites": {"cell 1": {"from_its_crystal_eV": -0.93, "charge_correction_in_that_eV": 0.21, "film's_bonds_changed": {"broken": {"Ge–Se": 3}, "made": {"Ge–Se": 1}}, "neighbours_Å": "Se 2.56, Se 2.57, Se 2.57, Se 2.74, Se 2.75, Se 2.81, Ge 2.82", "guest's_Bader_charge_e": 1.65, "cell's_moment_μB": 0, "lowest_empty_level": {"share_on_the_guest": 0.38}, "atoms_within_3.6_Å_of_the_guest_xyz": "Se -1.96 -0.20 1.64; Se 0.62 2.28 -1.00; Se 1.54 -0.85 -1.88; Se -1.79 -0.18 -2.06; Se 0.50 1.37 2.33; Se -0.28 -2.79 -0.29; Ge 1.64 -1.94 1.22; Ge -2.22 -2.47 1.12; Ge 0.01 3.37 1.05"}, "cell 2": {"from_its_crystal_eV": -0.92, "charge_correction_in_that_eV": 0.13, "film's_bonds_changed": {"broken": {"Ge–Se": 2}, "made": {"Ge–Se": 1}}, "neighbours_Å": "Se 2.42, Se 2.50, Se 2.52, Se 2.69, Se 2.73, Se 2.99, Ge 3.08", "guest's_Bader_charge_e": 1.71, "cell's_moment_μB": 0, "lowest_empty_level": {"share_on_the_guest": 0.47}, "atoms_within_3.6_Å_of_the_guest_xyz": "Se 0.44 -1.55 -1.80; Se 0.29 -1.67 1.85; Se 2.01 1.41 -0.55; Se -1.38 1.78 -1.46; Se -2.62 -0.75 0.05; Se -0.47 2.37 1.76; Ge -1.80 -0.48 -2.45; Ge -1.66 -2.73 0.95"}, "cell 3": {"from_its_crystal_eV": -1.5, "charge_correction_in_that_eV": 0.17, "film's_bonds_changed": {"broken": {"Ge–Se": 1, "Se–Se": 1}}, "neighbours_Å": "Se 2.29, Se 2.54, Se 2.55, Ge 2.73, Se 2.75, Se 3.02", "guest's_Bader_charge_e": 1.64, "cell's_moment_μB": 0, "lowest_empty_level": {"share_on_the_guest": 0.26}, "atoms_within_3.6_Å_of_the_guest_xyz": "Se -0.66 0.32 -2.17; Se 2.16 1.34 -0.05; Se -1.50 -0.40 2.03; Ge -0.78 -2.49 -0.81; Se 1.59 -2.24 -0.01; Se -1.26 2.73 0.21; Ge -1.62 1.90 2.44"}}}, "+2": {"mean_from_its_crystal_eV": {"r²SCAN": -0.39, "r²SCAN+rVV10": -0.46, "PBEsol": -0.52}, "mean_from_the_free_atom_eV": {"r²SCAN": -6.81, "r²SCAN+rVV10": -7.22, "PBEsol": -8.22, "HSE06": -6.58, "DD-PBE0": -6.73}, "r²SCAN_lowest_sites": {"cell 1": {"from_its_crystal_eV": -0.41, "charge_correction_in_that_eV": 0.62, "film's_bonds_changed": {"broken": {"Ge–Se": 2}}, "neighbours_Å": "Se 2.44, Se 2.52, Se 2.62, Se 2.70, Se 2.75, Ge 2.87", "guest's_Bader_charge_e": 1.58, "cell's_moment_μB": 1.0, "guest's_Hirshfeld_moment_μB": 0.75, "highest_filled_level": {"share_on_the_guest": 0.45}, "atoms_within_3.6_Å_of_the_guest_xyz": "Se 0.63 1.63 1.69; Se -2.37 0.46 -0.73; Se 1.03 1.38 -1.97; Se 2.35 -1.32 0.06; Se -0.92 -1.04 2.37; Ge -0.66 -2.61 -1.01; Ge 1.15 3.20 -0.16; Ge 3.15 0.36 -1.47"}, "cell 2": {"from_its_crystal_eV": 0.19, "charge_correction_in_that_eV": 0.63, "film's_bonds_changed": {"broken": {"Ge–Se": 1}}, "neighbours_Å": "Se 2.48, Se 2.58, Se 2.63, Se 2.71, Se 2.72, Se 2.87, Ge 3.29", "guest's_Bader_charge_e": 1.63, "cell's_moment_μB": 1.0, "guest's_Hirshfeld_moment_μB": 0.74, "highest_filled_level": {"share_on_the_guest": 0.38}, "lowest_empty_level": {"share_on_the_guest": 0.51}, "atoms_within_3.6_Å_of_the_guest_xyz": "Se 1.75 -1.74 -0.15; Se -1.90 -1.66 -0.56; Se 0.60 0.47 -2.52; Se 0.12 -0.67 2.63; Se 0.75 2.45 0.89; Se -1.90 1.73 -1.27; Ge -1.80 -0.29 -2.74; Ge 1.81 -1.62 -2.49; Ge -0.59 1.78 3.01"}, "cell 3": {"from_its_crystal_eV": -0.96, "charge_correction_in_that_eV": 0.63, "film's_bonds_changed": {"broken": {"Ge–Se": 1, "Se–Se": 1}, "made": {"Ge–Se": 1}}, "neighbours_Å": "Se 2.49, Se 2.51, Se 2.53, Se 2.73, Se 2.78, Se 2.95", "guest's_Bader_charge_e": 1.66, "cell's_moment_μB": 1.0, "guest's_Hirshfeld_moment_μB": 0.79, "highest_filled_level": {"share_on_the_guest": 0.46}, "lowest_empty_level": {"share_on_the_guest": 0.47}, "atoms_within_3.6_Å_of_the_guest_xyz": "Se 1.04 1.97 -1.12; Se -2.15 -0.27 -1.27; Se -1.41 0.90 1.90; Se 1.14 -1.70 -1.81; Se 1.82 0.28 2.08; Se -0.60 -2.56 1.34; Ge 2.88 1.54 0.30; Ge -1.14 -1.89 -2.64"}}}, "+3": {"mean_from_its_crystal_eV": {"r²SCAN": 0.76, "r²SCAN+rVV10": 0.68, "PBEsol": 0.35}, "mean_from_the_free_atom_eV": {"r²SCAN": -5.66, "r²SCAN+rVV10": -6.08, "PBEsol": -7.35, "HSE06": -5.3, "DD-PBE0": -5.53}, "r²SCAN_lowest_sites": {"cell 1": {"from_its_crystal_eV": 0.59, "charge_correction_in_that_eV": 1.38, "film's_bonds_changed": {"broken": {"Ge–Se": 2}, "made": {"Ge–Se": 1}}, "neighbours_Å": "Se 2.42, Se 2.46, Se 2.65, Se 2.65, Se 2.72, Ge 2.87", "guest's_Bader_charge_e": 1.68, "cell's_moment_μB": 0, "lowest_empty_level": {"share_on_the_guest": 0.41}, "atoms_within_3.6_Å_of_the_guest_xyz": "Se 0.58 1.71 1.61; Se -2.20 0.42 -1.00; Se 1.12 1.35 -1.98; Se -0.77 -1.00 2.33; Se 2.35 -1.35 0.16; Ge -0.61 -2.63 -0.98; Ge 1.20 3.24 -0.24; Ge 3.20 0.35 -1.33"}, "cell 2": {"from_its_crystal_eV": 1.34, "charge_correction_in_that_eV": 1.39, "film's_bonds_changed": {"broken": {"Ge–Se": 1}}, "neighbours_Å": "Se 2.48, Se 2.56, Se 2.64, Se 2.66, Se 2.68, Se 2.83, Ge 3.31", "guest's_Bader_charge_e": 1.7, "cell's_moment_μB": 0, "lowest_empty_level": {"share_on_the_guest": 0.4}, "atoms_within_3.6_Å_of_the_guest_xyz": "Se 1.87 -1.61 -0.17; Se -1.85 -1.65 -0.63; Se 0.25 -0.83 2.49; Se 0.71 0.46 -2.52; Se 0.67 2.42 0.93; Se -1.79 1.73 -1.35; Ge -1.68 -0.29 -2.83; Ge -0.57 1.56 2.96; Ge 1.91 -1.63 -2.53"}, "cell 3": {"from_its_crystal_eV": 0.34, "charge_correction_in_that_eV": 1.41, "film's_bonds_changed": {"broken": {"Ge–Se": 1, "Se–Se": 1}, "made": {"Ge–Se": 1}}, "neighbours_Å": "Se 2.43, Se 2.46, Se 2.47, Se 2.77, Se 2.84, Se 2.88", "guest's_Bader_charge_e": 1.78, "cell's_moment_μB": 0, "lowest_empty_level": {"share_on_the_guest": 0.49}, "atoms_within_3.6_Å_of_the_guest_xyz": "Se -1.38 0.89 1.79; Se 1.03 1.92 -1.15; Se -2.04 -0.34 -1.35; Se 1.40 -1.66 -1.72; Se 1.97 0.37 2.02; Se -0.41 -2.51 1.35; Ge -0.84 -1.90 -2.66; Ge 2.99 1.67 0.25"}}}, "+5": {"mean_from_its_crystal_eV": {"r²SCAN": 4.0, "r²SCAN+rVV10": 3.93, "PBEsol": 3.15}, "mean_from_the_free_atom_eV": {"r²SCAN": -2.42, "r²SCAN+rVV10": -2.84, "PBEsol": -4.55, "HSE06": -2.06, "DD-PBE0": -2.36}, "r²SCAN_lowest_sites": {"cell 1": {"from_its_crystal_eV": 3.77, "charge_correction_in_that_eV": 3.14, "film's_bonds_changed": {"broken": {"Ge–Se": 4}, "made": {"Ge–Se": 3}}, "neighbours_Å": "Se 2.57, Se 2.58, Se 2.58, Se 2.74, Se 2.76, Ge 2.78, Se 2.83", "guest's_Bader_charge_e": 1.67, "cell's_moment_μB": 0.0, "guest's_Hirshfeld_moment_μB": 0.01, "atoms_within_3.6_Å_of_the_guest_xyz": "Se 1.51 -0.78 -1.92; Se 0.56 2.34 -0.94; Se -1.89 -0.31 1.73; Se -1.80 -0.16 -2.06; Se 0.53 1.32 2.36; Ge 1.65 -1.93 1.14; Se -0.29 -2.79 -0.42; Ge -2.23 -2.45 0.94; Ge -0.05 3.32 1.15"}, "cell 2": {"from_its_crystal_eV": 4.0, "charge_correction_in_that_eV": 2.95, "film's_bonds_changed": {"broken": {"Ge–Se": 3}, "made": {"Ge–Se": 3}}, "neighbours_Å": "Se 2.38, Se 2.46, Se 2.65, Se 2.71, Se 2.76, Se 2.99, Ge 3.07", "guest's_Bader_charge_e": 1.73, "cell's_moment_μB": 0, "lowest_empty_level": {"share_on_the_guest": 0.31}, "atoms_within_3.6_Å_of_the_guest_xyz": "Se 0.46 -1.67 1.64; Se -2.28 -0.66 -0.63; Se 1.15 -1.28 -2.02; Se -0.25 2.23 1.52; Se 2.30 1.52 -0.20; Se -0.80 1.88 -2.18; Ge -1.48 -2.65 0.44"}, "cell 3": {"from_its_crystal_eV": 4.24, "charge_correction_in_that_eV": 3.78, "film's_bonds_changed": {"broken": {"Ge–Se": 1}, "made": {"Se–Se": 1}}, "neighbours_Å": "Se 2.38, Se 2.67, Se 2.70, Se 2.70, Se 2.72, Se 2.77, Se 3.00, Ge 3.02", "guest's_Bader_charge_e": 1.7, "cell's_moment_μB": 0, "lowest_empty_level": {"share_on_the_guest": 0.33}, "atoms_within_3.6_Å_of_the_guest_xyz": "Se 0.41 2.05 -1.12; Se 0.92 0.85 2.36; Se 0.37 -1.96 -1.82; Se -2.39 0.51 1.14; Se -2.44 0.10 -1.19; Se 2.71 -0.55 -0.09; Se -1.01 -2.32 1.60; Ge 2.32 1.87 0.47"}}}}, "charges_with_no_value": {"+4": "In r²SCAN a hole lies in the film, or in a new bond between its anions, in most or all of the cells."}, "doubts": ["Some of these results are doubtful; see the notes after them."], "notes_on_the_results": {"doubts": ["No lower charge than the stablest was tried.", "At charge 0 in cell 1, the guest binds to or undoes a flaw of the cell's own (Ge with 2 bonds, Ge with 3 bonds), which may hold some of the charge, and may be rarer in a real film.", "At charge 0 in cell 2, the guest binds to or undoes a flaw of the cell's own (Ge with 3 bonds, Se with 3 bonds), which may hold some of the charge, and may be rarer in a real film.", "At charge 0 in cell 3, the guest binds to or undoes a flaw of the cell's own (Se with 1 bonds), which may hold some of the charge, and may be rarer in a real film.", "At charge +1 in cell 1, the guest binds to or undoes a flaw of the cell's own (Ge with 2 bonds, Ge with 3 bonds), which may hold some of the charge, and may be rarer in a real film.", "At charge +1 in cell 2, the guest binds to or undoes a flaw of the cell's own (Ge with 3 bonds, Se with 3 bonds), which may hold some of the charge, and may be rarer in a real film.", "At charge +1 in cell 3, the guest binds to or undoes a flaw of the cell's own (Se with 1 bonds), which may hold some of the charge, and may be rarer in a real film.", "At charge +1, the cells' sites rank quite differently in PBEsol than in r²SCAN, so the mean there is probably too high, and its levels unsure.", "At charge +2 in cell 1, the guest binds to or undoes a flaw of the cell's own (Ge with 2 bonds, Ge with 3 bonds), which may hold some of the charge, and may be rarer in a real film.", "At charge +2 in cell 1, the film ends 0.15 eV lower in r²SCAN once the guest is taken out again, and that gain isn't counted.", "At charge +2 in cell 3, the guest binds to or undoes a flaw of the cell's own (Se with 1 bonds, Se with 3 bonds), which may hold some of the charge, and may be rarer in a real film.", "At charge +3 in cell 1, the guest binds to or undoes a flaw of the cell's own (Ge with 2 bonds, Ge with 3 bonds), which may hold some of the charge, and may be rarer in a real film.", "At charge +3 in cell 1, the film ends 0.15 eV lower in r²SCAN once the guest is taken out again, and that gain isn't counted.", "At charge +3 in cell 3, the guest binds to or undoes a flaw of the cell's own (Se with 1 bonds, Se with 3 bonds), which may hold some of the charge, and may be rarer in a real film.", "At charge +5 in cell 1, in r²SCAN, r²SCAN+rVV10, PBEsol, HSE06 and DD-PBE0, a hole lies in the film, or in a new bond between its anions.", "At charge +5 in cell 1, the state in r²SCAN, r²SCAN+rVV10, PBEsol, HSE06 and DD-PBE0 has opposite spins on different atoms, but the structure was found without spin.", "At charge +5 in cell 1, the program questions the state or energy in HSE06 and DD-PBE0 (gap_may_close).", "At charge +5 in cell 1, the guest binds to or undoes a flaw of the cell's own (Ge with 2 bonds, Ge with 3 bonds), which may hold some of the charge, and may be rarer in a real film.", "At charge +5 in cell 2, the guest binds to or undoes a flaw of the cell's own (Ge with 3 bonds), which may hold some of the charge, and may be rarer in a real film.", "At charge +5 in cell 3, the guest binds to or undoes a flaw of the cell's own (Se with 1 bonds), which may hold some of the charge, and may be rarer in a real film.", "At charge +5, the cells' sites rank quite differently in PBEsol than in r²SCAN, so the mean there is probably too high, and its levels unsure."]}, "run_times": ["the guest's starting places, by geometry alone, 3 runs: 8 s each on 4 vCPUs (AMD EPYC 9755).", "relaxations with a learned potential, and not DFT, 36 runs (103 atoms): 2 to 18 s each on one shared H100.", "relaxations at each charge, in r²SCAN at the searches' cutoff, in our DFT code, 3 runs (103 atoms): 311 to 396 s each on one H100.", "single points in r²SCAN, then r²SCAN+rVV10, then PBEsol, with the search for lower states, in our DFT code, 18 runs (102 to 103 atoms): 239 to 1,597 s each on 8 vCPUs (AMD EPYC, AMD EPYC 9755).", "single points in HSE06, then DD-PBE0, with the search for lower states, in our DFT code, 3 runs (102 atoms): 45 to 49 s each on one H200.", "relaxations at each charge, in r²SCAN at the searches' cutoff, in our DFT code, 2 runs (103 atoms): 3,353 to 4,927 s each on 4 vCPUs (AMD EPYC 9755).", "single points in HSE06, then DD-PBE0, with the search for lower states, in our DFT code, 15 runs (103 atoms): 46 to 147 s each on one H100.", "relaxations of the film with the guest taken out, in r²SCAN at the searches' cutoff, in our DFT code, 3 runs (102 atoms): 1,493 to 3,163 s each on 4 vCPUs (AMD EPYC 9755).", "single points in r²SCAN, with the search for lower states, in our DFT code, 3 runs (102 atoms): 596 to 1,065 s each on 8 vCPUs (AMD EPYC 9755).", "the free atom in r²SCAN, in our DFT code (1 atoms): 62 s on 8 vCPUs (AMD EPYC).", "the free atom in r²SCAN+rVV10, in our DFT code (1 atoms): 88 s on 8 vCPUs (AMD EPYC).", "the free atom in PBEsol, in our DFT code (1 atoms): 135 s on 8 vCPUs (AMD EPYC).", "the free atom in HSE06, in our DFT code (1 atoms): 79 s on 8 vCPUs (AMD EPYC).", "the free atom in DD-PBE0, in our DFT code (1 atoms): 109 s on 8 vCPUs (AMD EPYC 9755).", "the guest's own crystal, relaxed in r²SCAN, in our DFT code (1 atoms): 11 s on 8 vCPUs (AMD EPYC).", "the guest's own crystal, relaxed in r²SCAN+rVV10, in our DFT code (1 atoms): 13 s on 8 vCPUs (AMD EPYC).", "the guest's own crystal, relaxed in PBEsol, in our DFT code (1 atoms): 10 s on 8 vCPUs (AMD EPYC)."]}